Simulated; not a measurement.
{"formula": "Sr3Ni2Zn4", "space_group": "C2/m", "property": "optical response and colour of a metal", "method": {"name": "r²SCAN", "program": "dft", "known_error": "In our tests on 21 metals, its reflectance near 633 nm missed the measured one by 4 percentage points in the median, but by 19 to 28 in copper, TiN and AuAl₂, and in an earlier test by 38 in VN."}, "notes": ["The spectrum is that of independent particles, without local fields or spin–orbit coupling. The free electrons' damping isn't calculated, but taken as 0.1 eV. The transitions between bands are smeared by 0.1 eV, and their lifetimes, which would smooth peaks and dips, are left out.", "A reflectance is a flat surface's at normal incidence, and the colour is that of its mirror reflection in daylight. They and ε are means over polarisations. The film is free-standing and has that mean ε, and the sunlight is AM1.5G. The sphere is far smaller than the wavelength, and a value for a range is a mean over photon energy.", "The lowest plasmon is taken as the first energy at which ε₁ rises through zero with an ε₂ under 2, or under 5 if that zero is sharp. The strongest peak of energy loss can lie far higher. Over 8 eV ε₁ often grazes zero, so the plasmon can be many eV wide, and another zero could have counted. Its energy hasn't been tested against measurement."], "structure": {"cell": {"a": 11.342, "b": 4.196, "c": 9.284, "beta": 111.04}, "sites": [["Sr", "2a", 0, 0, 0], ["Sr", "4i", 0.3919, 0, 0.3104], ["Ni", "4i", 0.3233, 0, 0.698], ["Zn", "4i", 0.1646, 0, 0.4311], ["Zn", "4i", 0.2741, 0, 0.9312]], "relaxed_in": "r²SCAN", "starting_structure": "a calculated one from the Alexandria database"}, "values": {"unscreened_plasma_energy_of_free_electrons_eV": 3.5, "least_unscreened_plasma_energy_over_polarisations_eV": 2.35, "polarisation_of_plasmon_and_onset": "in the direction in which the crystal conducts best", "lowest_plasmon_eV": 10.49, "interband_onset_eV": null, "reflectance_percent": {"450 nm": 58, "550 nm": 60, "633 nm": 61, "650 nm": 61}, "permittivity_at_633_nm": {"ε1": -7.7, "ε2": 13}, "interband_ε2": {"0.5 eV": 81, "0.75 eV": 46, "1 eV": 30, "1.25 eV": 22, "1.5 eV": 17, "2 eV": 13, "3 eV": 6.7, "5 eV": 2.8}, "plasmonic_quality_−ε1/ε2_at_633_nm": 0.58, "colour_CIELAB": {"L*": 82, "a*": 0, "b*": 2, "C*": 2}, "sunlight_absorbed_by_an_opaque_piece_percent": 35, "daylight_through_a_10_nm_film_percent": 34, "width_of_hyperbolic_range_eV": 0.0, "absorption_of_a_small_sphere_in_water_um2_per_um3": {"400 to 700 nm": 24, "700 to 1350 nm": 6.1}, "mean_interband_ε2_from_800_to_2500_nm": 35}, "ground_state": {"method": "r²SCAN", "program": "dft", "energy_above_hull_meV_per_atom": 79, "magnetic_order": "none"}, "notes_on_the_results": {"notes": ["The free electrons' plasma energy is 3.50 eV (4.3 along b, 3.6 nearly perpendicular to the ab plane and 2.4 at 9° from a). The plasmon is given for light polarised in the direction in which the crystal conducts best. That polarisation's ε₁ first rises through zero at 5.75 eV, but with an ε₂ of 2.0 that is too damped to count as a plasmon. With such a loss a zero counts only if its width is under a fifth of its energy, and this one's width is 3.73 eV. The lowest zero that is sharp, or has little loss, is the plasmon at 10.49 eV.", "For light polarised in the direction in which the crystal conducts best, the ε₂ of the transitions between bands is already over 1 at 0.3 eV, the lowest energy that is looked at, so no onset is given. A clear window, in which it stays under 1 just above the plasmon, is looked for only where the plasmon lies under 5 eV.", "At 633 nm, by axis, ε is −12 + 14i along c, −11 + 13i along b and −0.08 + 13i perpendicular to the bc plane. Depending on the polarisation, the reflectance runs from 46 to 69%, a contrast of 23 points.", "Between 0.5 and 5 eV, a small sphere of it in water absorbs with its most prominent peak at 4.32 eV, where its cross-section for each volume is 118 μm² per μm³ and ε is −2.5 + 2.3i for the polarisation that absorbs most. The sphere's plasmon needs ε₁ near −3.5 and a small ε₂.", "From 5.76 eV to 6.58 eV, ε₁ is negative for one polarisation and positive for another, and that is the widest of several such stretches. But to count as hyperbolic it has to be larger in size than ε₂ in both, and no such range is 0.05 eV wide. Within that stretch it comes nearest at 6.24 eV, where ε is −0.60 + 2.9i at 36° from a and 0.51 + 2.5i along b."]}, "run_times": {"this_property": ["r²SCAN single point with independent-particle optics (9 atoms, 288 k-points, 144-point k-mesh for the optics, 142 bands, k·p interpolation between the k-points): 3.3 min on 4 vCPUs (Intel Xeon)."]}}